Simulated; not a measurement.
{"series": "F crossing amorphous Ti–Si–N with 43 to 50% N", "what_changes": "the share of Si", "about": "These values are gathered from the members' own records, and the series may have further members that aren't given here. A pair of members is compared in the methods that have both. The methods disagree on it if two put it in opposite orders, each by more than any stated margin, and it's otherwise too close to tell if one is within that margin. Signs are counted likewise. A percentage is null where the mean size is within the margin. Agreement between methods doesn't show that they're right.", "quantities": [{"quantity": "the solution energy at a cell's lowest site, from the element's gas (or diamond, or α-boron), in eV", "methods_and_checks": ["Plane-wave PAW DFT in VASP 6.6.1, as means over periodic cells of 100 to 120 atoms that learned potentials quenched. The learned potential PET-MAD-S 1.6 mapped the guest's sites and hops. r²SCAN chose among them, and relaxed the lowest site and the highest saddle. PBEsol and RPBE are single points on those structures, scaled to their own volumes of the host, and may themselves prefer others. No value includes vibrations, and the search can miss a lower site or chain. Between the cells of one glass, the activation energy of diffusion has a standard deviation of about 15%. The solution energy's is 0.06 eV for H in alloys and 0.2 eV in nitrides and carbides (of a typical 0.4 eV), 0.2 to 0.3 eV for N, O and F (about 10%), 0.3 to 0.4 eV for B, C and Cl (35 to 50%), and 0.2, 0.45 and 0.7 eV for He, S and Ar (about 20%). Br's is 0.7 eV, as large as its typical value. A smaller difference between two hosts may be chance. This sort of case hasn't been checked against measurements. For H in metallic glasses, the same calculation mostly gave barriers that were too high, by 30 to 80%, and too low a D."], "members": [{"member": "amorphous TiN", "note": "Its record lists doubts.", "r²SCAN": -5.08, "PBEsol": -4.64, "RPBE": -4.31}, {"member": "amorphous Ti₄₂Si₈N₅₀", "note": "Its record lists doubts.", "r²SCAN": -4.93, "PBEsol": -4.49, "RPBE": -4.18}, {"member": "amorphous Ti₃₅Si₂₂N₄₃", "note": "Its record lists doubts.", "r²SCAN": -4.41, "PBEsol": -4.19, "RPBE": -3.78}], "agreement": {"margin": 0.05, "all methods": {"on_each_member's_sign": {"agree": 3, "disagree": 0}, "on_each_pair's_order": {"agree": 3, "disagree": 0}}, "PBEsol against r²SCAN": {"on_each_member's_sign": {"agree": 3, "disagree": 0}, "on_each_pair's_order": {"agree": 3, "disagree": 0}, "mean_difference": 0.367, "mean_absolute_difference_as_percent_of_the_mean_size": 7.6, "mean_absolute_difference_in_changes_between_members_as_percent_of_their_mean_size": 32.8}, "RPBE against r²SCAN": {"on_each_member's_sign": {"agree": 3, "disagree": 0}, "on_each_pair's_order": {"agree": 3, "disagree": 0}, "mean_difference": 0.717, "mean_absolute_difference_as_percent_of_the_mean_size": 14.9, "mean_absolute_difference_in_changes_between_members_as_percent_of_their_mean_size": 20.9}}}, {"quantity": "the activation energy of permeation: the highest saddle on the lowest endless chain, from the element's gas (or diamond, or α-boron), in eV", "methods_and_checks": ["Plane-wave PAW DFT in VASP 6.6.1, as means over periodic cells of 100 to 120 atoms that learned potentials quenched. The learned potential PET-MAD-S 1.6 mapped the guest's sites and hops. r²SCAN chose among them, and relaxed the lowest site and the highest saddle. PBEsol and RPBE are single points on those structures, scaled to their own volumes of the host, and may themselves prefer others. No value includes vibrations, and the search can miss a lower site or chain. Between the cells of one glass, the activation energy of diffusion has a standard deviation of about 15%. The solution energy's is 0.06 eV for H in alloys and 0.2 eV in nitrides and carbides (of a typical 0.4 eV), 0.2 to 0.3 eV for N, O and F (about 10%), 0.3 to 0.4 eV for B, C and Cl (35 to 50%), and 0.2, 0.45 and 0.7 eV for He, S and Ar (about 20%). Br's is 0.7 eV, as large as its typical value. A smaller difference between two hosts may be chance. This sort of case hasn't been checked against measurements. For H in metallic glasses, the same calculation mostly gave barriers that were too high, by 30 to 80%, and too low a D."], "members": [{"member": "amorphous TiN", "note": "Its record lists doubts.", "r²SCAN": -1.68, "PBEsol": -1.29, "RPBE": -1.02}, {"member": "amorphous Ti₄₂Si₈N₅₀", "note": "Its record lists doubts.", "r²SCAN": -2.05, "PBEsol": -1.83, "RPBE": -1.5}, {"member": "amorphous Ti₃₅Si₂₂N₄₃", "note": "Its record lists doubts.", "r²SCAN": -1.86, "PBEsol": -1.67, "RPBE": -1.36}], "agreement": {"margin": 0.05, "all methods": {"on_each_member's_sign": {"agree": 3, "disagree": 0}, "on_each_pair's_order": {"agree": 3, "disagree": 0}}, "PBEsol against r²SCAN": {"on_each_member's_sign": {"agree": 3, "disagree": 0}, "on_each_pair's_order": {"agree": 3, "disagree": 0}, "mean_difference": 0.267, "mean_absolute_difference_as_percent_of_the_mean_size": 14.3, "mean_absolute_difference_in_changes_between_members_as_percent_of_their_mean_size": 54.1}, "RPBE against r²SCAN": {"on_each_member's_sign": {"agree": 3, "disagree": 0}, "on_each_pair's_order": {"agree": 3, "disagree": 0}, "mean_difference": 0.57, "mean_absolute_difference_as_percent_of_the_mean_size": 30.6, "mean_absolute_difference_in_changes_between_members_as_percent_of_their_mean_size": 43.2}}}, {"quantity": "the activation energy of diffusion: the highest saddle on the lowest endless chain, over the lowest site, in eV", "methods_and_checks": ["Plane-wave PAW DFT in VASP 6.6.1, as means over periodic cells of 100 to 120 atoms that learned potentials quenched. The learned potential PET-MAD-S 1.6 mapped the guest's sites and hops. r²SCAN chose among them, and relaxed the lowest site and the highest saddle. PBEsol and RPBE are single points on those structures, scaled to their own volumes of the host, and may themselves prefer others. No value includes vibrations, and the search can miss a lower site or chain. Between the cells of one glass, the activation energy of diffusion has a standard deviation of about 15%. The solution energy's is 0.06 eV for H in alloys and 0.2 eV in nitrides and carbides (of a typical 0.4 eV), 0.2 to 0.3 eV for N, O and F (about 10%), 0.3 to 0.4 eV for B, C and Cl (35 to 50%), and 0.2, 0.45 and 0.7 eV for He, S and Ar (about 20%). Br's is 0.7 eV, as large as its typical value. A smaller difference between two hosts may be chance. This sort of case hasn't been checked against measurements. For H in metallic glasses, the same calculation mostly gave barriers that were too high, by 30 to 80%, and too low a D."], "members": [{"member": "amorphous TiN", "note": "Its record lists doubts.", "r²SCAN": 3.4, "PBEsol": 3.34, "RPBE": 3.29}, {"member": "amorphous Ti₄₂Si₈N₅₀", "note": "Its record lists doubts.", "r²SCAN": 2.89, "PBEsol": 2.65, "RPBE": 2.68}, {"member": "amorphous Ti₃₅Si₂₂N₄₃", "note": "Its record lists doubts.", "r²SCAN": 2.56, "PBEsol": 2.52, "RPBE": 2.43}], "agreement": {"margin": 0.05, "all methods": {"on_each_member's_sign": {"agree": 3, "disagree": 0}, "on_each_pair's_order": {"agree": 3, "disagree": 0}}, "PBEsol against r²SCAN": {"on_each_member's_sign": {"agree": 3, "disagree": 0}, "on_each_pair's_order": {"agree": 3, "disagree": 0}, "mean_difference": -0.113, "mean_absolute_difference_as_percent_of_the_mean_size": 3.8, "mean_absolute_difference_in_changes_between_members_as_percent_of_their_mean_size": 23.8}, "RPBE against r²SCAN": {"on_each_member's_sign": {"agree": 3, "disagree": 0}, "on_each_pair's_order": {"agree": 3, "disagree": 0}, "mean_difference": -0.15, "mean_absolute_difference_as_percent_of_the_mean_size": 5.1, "mean_absolute_difference_in_changes_between_members_as_percent_of_their_mean_size": 11.9}}}]}